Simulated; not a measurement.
{"material": "amorphous SiO₂ on GaN", "family": "amorphous insulators on GaN and silicon carbide", "design": {"channel": "GaN", "host": "Si", "guest": null, "share": 0.1, "nitrogen": 0}, "what": "one periodic stack of amorphous SiO₂ and GaN(0001), with two interfaces", "formula": "Ga120H18N120O89Si40", "method": "Quenched from the melt with the learned potential PET-MAD, and partly relaxed in r²SCAN with the channel's inner planes held. The barriers use this stack's line-up, HSE06 edges for the channel, and dielectric-dependent PBE0 edges for the vibrating glass. The channel is two mirrored halves, whose backs are capped with hydrogen and face each other across a gap.", "check_against_measurements": {"summary": "Barriers for holes were compared with 18 photoemission values from three groups, mostly of simple oxides on GaN. A change of insulator within one group's values was 0.63 eV off, against 1.03 eV for predicting no change, but among the metal oxides alone it was hardly better than predicting no change. Barriers for electrons failed the same check (1.6 eV off, no better than no change), and oxynitrides, the interface's own dipole and the other properties are unchecked.", "properties": {"barrier for holes": {"bar": "missed, with an error in a change of 0.63 eV, where 0.5 was allowed and predicting no change gives 1.03", "least_change_taken_as_resolved": "0.65 eV"}}, "failed": {"barrier for electrons": "an error in a change of 1.63 eV, against a bar of 0.50 and 1.60 for predicting no change"}}, "caveats": ["The hybrid's gaps of these glasses can miss those of real films by about 2 eV either way. Silica's is 9.9 eV against a measured 8.9 (Afanas'ev and Stesmans, 2000), and MgO's barriers on GaN are 2.3 eV for holes and 0.1 for electrons, against a measured 1.2 and 2.8 (Supardan and colleagues, 2019)."], "caution": "Some of these results are doubtful; see the notes after them.", "against_photoemission": "In this design's mean, the barrier for holes is 0.33 eV above the median of 2 series of measurements (whose values span 1.2 eV).", "quench_ps": 13.8, "barriers_ev": {"electrons": 4.111, "holes": 2.565}, "r2scan_gap_at_one_k_point_ev": 2.293, "largest_force_left_ev_angstrom": 0.108, "structure_from_learned_potential": {"lattice_angstrom": [[9.567, 5.524, 0.0], [-9.567, 5.524, 0.0], [0.0, 0.0, 47.616]], "sites_fractional": [["Ga", 0.9993, 0.496, 0.5853], ["Ga", 0.1696, 0.8294, 0.5898], ["Ga", 0.0005, 0.0143, 0.5899], ["Ga", 0.1757, 0.3405, 0.5862], ["Ga", 0.3405, 0.6655, 0.5872], ["Ga", 0.3383, 0.1704, 0.5868], ["Ga", 0.5045, 0.4962, 0.5892], ["Ga", 0.6645, 0.8393, 0.5889], ["Ga", 0.5116, 0.0152, 0.5907], ["Ga", 0.6775, 0.342, 0.5898], ["Ga", 0.8347, 0.6743, 0.5949], ["Ga", 0.8503, 0.1661, 0.589], ["N", 0.1713, 0.6658, 0.5755], ["N", 0.3339, 0.9971, 0.5765], ["N", 0.1697, 0.1682, 0.575], ["N", 0.3428, 0.5034, 0.5739], ["N", 0.4984, 0.8409, 0.5754], ["N", 0.5086, 0.336, 0.5738], ["N", 0.6706, 0.6724, 0.5779], ["N", 0.8322, 0.9957, 0.5743], ["N", 0.6846, 0.1753, 0.5766], ["N", 0.8379, 0.513, 0.5762], ["N", 0.0051, 0.8414, 0.5801], ["N", 0.0053, 0.3326, 0.5736], ["Ga", 0.1679, 0.667, 0.5343], ["Ga", 0.3337, 0.9991, 0.5351], ["Ga", 0.1669, 0.1662, 0.5343], ["Ga", 0.3351, 0.5005, 0.5338], ["Ga", 0.5, 0.8351, 0.5347], ["Ga", 0.5015, 0.3344, 0.5341], ["Ga", 0.6678, 0.6675, 0.536], ["Ga", 0.8328, 0.9994, 0.534], ["Ga", 0.6693, 0.1681, 0.5354], ["Ga", 0.8321, 0.502, 0.5352], ["Ga", 0.9998, 0.8338, 0.5363], ["Ga", 0.9998, 0.3322, 0.5335], ["N", 0.0, 0.5, 0.5213], ["N", 0.1667, 0.8333, 0.5213], ["N", 0.0, 0.0, 0.5213], ["N", 0.1667, 0.3333, 0.5213], ["N", 0.3333, 0.6667, 0.5213], ["N", 0.3333, 0.1667, 0.5213], ["N", 0.5, 0.5, 0.5213], ["N", 0.6667, 0.8333, 0.5213], ["N", 0.5, 0.0, 0.5213], ["N", 0.6667, 0.3333, 0.5213], ["N", 0.8333, 0.6667, 0.5213], ["N", 0.8333, 0.1667, 0.5213], ["Ga", 0.0, 0.5, 0.4802], ["Ga", 0.1667, 0.8333, 0.4802], ["Ga", 0.0, 0.0, 0.4802], ["Ga", 0.1667, 0.3333, 0.4802], ["Ga", 0.3333, 0.6667, 0.4802], ["Ga", 0.3333, 0.1667, 0.4802], ["Ga", 0.5, 0.5, 0.4802], ["Ga", 0.6667, 0.8333, 0.4802], ["Ga", 0.5, 0.0, 0.4802], ["Ga", 0.6667, 0.3333, 0.4802], ["Ga", 0.8333, 0.6667, 0.4802], ["Ga", 0.8333, 0.1667, 0.4802], ["N", 0.1667, 0.6667, 0.4667], ["N", 0.3333, 1.0, 0.4667], ["N", 0.1667, 0.1667, 0.4667], ["N", 0.3333, 0.5, 0.4667], ["N", 0.5, 0.8333, 0.4667], ["N", 0.5, 0.3333, 0.4667], ["N", 0.6667, 0.6667, 0.4667], ["N", 0.8333, 1.0, 0.4667], ["N", 0.6667, 0.1667, 0.4667], ["N", 0.8333, 0.5, 0.4667], ["N", 0.0, 0.8333, 0.4667], ["N", 1.0, 0.3333, 0.4667], ["Ga", 0.1667, 0.6667, 0.4256], ["Ga", 0.3333, 1.0, 0.4256], ["Ga", 0.1667, 0.1667, 0.4256], ["Ga", 0.3333, 0.5, 0.4256], ["Ga", 0.5, 0.8333, 0.4256], ["Ga", 0.5, 0.3333, 0.4256], ["Ga", 0.6667, 0.6667, 0.4256], ["Ga", 0.8333, 1.0, 0.4256], ["Ga", 0.6667, 0.1667, 0.4256], ["Ga", 0.8333, 0.5, 0.4256], ["Ga", 0.0, 0.8333, 0.4256], ["Ga", 1.0, 0.3333, 0.4256], ["N", 0.0, 0.5, 0.4122], ["N", 0.1667, 0.8333, 0.4122], ["N", 0.0, 0.0, 0.4122], ["N", 0.1667, 0.3333, 0.4122], ["N", 0.3333, 0.6667, 0.4122], ["N", 0.3333, 0.1667, 0.4122], ["N", 0.5, 0.5, 0.4122], ["N", 0.6667, 0.8333, 0.4122], ["N", 0.5, 0.0, 0.4122], ["N", 0.6667, 0.3333, 0.4122], ["N", 0.8333, 0.6667, 0.4122], ["N", 0.8333, 0.1667, 0.4122], ["Ga", 0.0, 0.5, 0.3711], ["Ga", 0.1667, 0.8333, 0.3711], ["Ga", 0.0, 0.0, 0.3711], ["Ga", 0.1667, 0.3333, 0.3711], ["Ga", 0.3333, 0.6667, 0.3711], ["Ga", 0.3333, 0.1667, 0.3711], ["Ga", 0.5, 0.5, 0.3711], ["Ga", 0.6667, 0.8333, 0.3711], ["Ga", 0.5, 0.0, 0.3711], ["Ga", 0.6667, 0.3333, 0.3711], ["Ga", 0.8333, 0.6667, 0.3711], ["Ga", 0.8333, 0.1667, 0.3711], ["N", 0.1667, 0.6667, 0.3576], ["N", 0.3333, 1.0, 0.3576], ["N", 0.1667, 0.1667, 0.3576], ["N", 0.3333, 0.5, 0.3576], ["N", 0.5, 0.8333, 0.3576], ["N", 0.5, 0.3333, 0.3576], ["N", 0.6667, 0.6667, 0.3576], ["N", 0.8333, 1.0, 0.3576], ["N", 0.6667, 0.1667, 0.3576], ["N", 0.8333, 0.5, 0.3576], ["N", 0.0, 0.8333, 0.3576], ["N", 1.0, 0.3333, 0.3576], ["H", 0.3333, 1.0, 0.3362], ["H", 0.1667, 0.1667, 0.3362], ["H", 0.3333, 0.5, 0.3362], ["H", 0.5, 0.8333, 0.3362], ["H", 0.6667, 0.6667, 0.3362], ["H", 0.6667, 0.1667, 0.3362], ["H", 0.8333, 0.5, 0.3362], ["H", 0.0, 0.8333, 0.3362], ["H", 1.0, 0.3333, 0.3362], ["Ga", 0.0023, 0.5012, 0.0031], ["Ga", 0.1672, 0.8317, 0.0061], ["Ga", 0.9936, 0.0011, 0.0013], ["Ga", 0.1665, 0.3356, 0.0017], ["Ga", 0.3395, 0.6702, 0.9961], ["Ga", 0.3226, 0.1625, 0.9981], ["Ga", 0.4981, 0.4971, 0.999], ["Ga", 0.6711, 0.832, 0.9989], ["Ga", 0.4991, 0.0004, 0.0012], ["Ga", 0.658, 0.3269, 0.0004], ["Ga", 0.825, 0.6552, 0.9985], ["Ga", 0.8369, 0.1761, 0.9982], ["N", 0.1761, 0.6705, 0.0145], ["N", 0.3291, 0.0013, 0.0144], ["N", 0.16, 0.1635, 0.0149], ["N", 0.3358, 0.5045, 0.0124], ["N", 0.5044, 0.8336, 0.0122], ["N", 0.4897, 0.3264, 0.0133], ["N", 0.6667, 0.6637, 0.0134], ["N", 0.8299, 0.0047, 0.0132], ["N", 0.6672, 0.1666, 0.0134], ["N", 0.8291, 0.4954, 0.014], ["N", 0.994, 0.8282, 0.0104], ["N", 0.001, 0.3357, 0.0148], ["Ga", 0.1693, 0.6662, 0.0554], ["Ga", 0.3344, 0.0025, 0.0552], ["Ga", 0.1668, 0.1667, 0.0549], ["Ga", 0.3344, 0.5015, 0.0537], ["Ga", 0.5004, 0.8325, 0.0536], ["Ga", 0.4981, 0.3323, 0.054], ["Ga", 0.6663, 0.666, 0.0542], ["Ga", 0.8319, 0.0011, 0.0542], ["Ga", 0.6677, 0.1672, 0.0543], ["Ga", 0.8321, 0.4992, 0.0547], ["Ga", 0.9976, 0.8324, 0.0547], ["Ga", 0.9998, 0.3325, 0.0551], ["N", 0.0, 0.5, 0.068], ["N", 0.1667, 0.8333, 0.068], ["N", 0.0, 0.0, 0.068], ["N", 0.1667, 0.3333, 0.068], ["N", 0.3333, 0.6667, 0.068], ["N", 0.3333, 0.1667, 0.068], ["N", 0.5, 0.5, 0.068], ["N", 0.6667, 0.8333, 0.068], ["N", 0.5, 0.0, 0.068], ["N", 0.6667, 0.3333, 0.068], ["N", 0.8333, 0.6667, 0.068], ["N", 0.8333, 0.1667, 0.068], ["Ga", 0.0, 0.5, 0.1091], ["Ga", 0.1667, 0.8333, 0.1091], ["Ga", 0.0, 0.0, 0.1091], ["Ga", 0.1667, 0.3333, 0.1091], ["Ga", 0.3333, 0.6667, 0.1091], ["Ga", 0.3333, 0.1667, 0.1091], ["Ga", 0.5, 0.5, 0.1091], ["Ga", 0.6667, 0.8333, 0.1091], ["Ga", 0.5, 0.0, 0.1091], ["Ga", 0.6667, 0.3333, 0.1091], ["Ga", 0.8333, 0.6667, 0.1091], ["Ga", 0.8333, 0.1667, 0.1091], ["N", 0.1667, 0.6667, 0.1225], ["N", 0.3333, 1.0, 0.1225], ["N", 0.1667, 0.1667, 0.1225], ["N", 0.3333, 0.5, 0.1225], ["N", 0.5, 0.8333, 0.1225], ["N", 0.5, 0.3333, 0.1225], ["N", 0.6667, 0.6667, 0.1225], ["N", 0.8333, 1.0, 0.1225], ["N", 0.6667, 0.1667, 0.1225], ["N", 0.8333, 0.5, 0.1225], ["N", 0.0, 0.8333, 0.1225], ["N", 1.0, 0.3333, 0.1225], ["Ga", 0.1667, 0.6667, 0.1636], ["Ga", 0.3333, 1.0, 0.1636], ["Ga", 0.1667, 0.1667, 0.1636], ["Ga", 0.3333, 0.5, 0.1636], ["Ga", 0.5, 0.8333, 0.1636], ["Ga", 0.5, 0.3333, 0.1636], ["Ga", 0.6667, 0.6667, 0.1636], ["Ga", 0.8333, 1.0, 0.1636], ["Ga", 0.6667, 0.1667, 0.1636], ["Ga", 0.8333, 0.5, 0.1636], ["Ga", 0.0, 0.8333, 0.1636], ["Ga", 1.0, 0.3333, 0.1636], ["N", 0.0, 0.5, 0.1771], ["N", 0.1667, 0.8333, 0.1771], ["N", 0.0, 0.0, 0.1771], ["N", 0.1667, 0.3333, 0.1771], ["N", 0.3333, 0.6667, 0.1771], ["N", 0.3333, 0.1667, 0.1771], ["N", 0.5, 0.5, 0.1771], ["N", 0.6667, 0.8333, 0.1771], ["N", 0.5, 0.0, 0.1771], ["N", 0.6667, 0.3333, 0.1771], ["N", 0.8333, 0.6667, 0.1771], ["N", 0.8333, 0.1667, 0.1771], ["Ga", 0.0, 0.5, 0.2182], ["Ga", 0.1667, 0.8333, 0.2182], ["Ga", 0.0, 0.0, 0.2182], ["Ga", 0.1667, 0.3333, 0.2182], ["Ga", 0.3333, 0.6667, 0.2182], ["Ga", 0.3333, 0.1667, 0.2182], ["Ga", 0.5, 0.5, 0.2182], ["Ga", 0.6667, 0.8333, 0.2182], ["Ga", 0.5, 0.0, 0.2182], ["Ga", 0.6667, 0.3333, 0.2182], ["Ga", 0.8333, 0.6667, 0.2182], ["Ga", 0.8333, 0.1667, 0.2182], ["N", 0.1667, 0.6667, 0.2316], ["N", 0.3333, 1.0, 0.2316], ["N", 0.1667, 0.1667, 0.2316], ["N", 0.3333, 0.5, 0.2316], ["N", 0.5, 0.8333, 0.2316], ["N", 0.5, 0.3333, 0.2316], ["N", 0.6667, 0.6667, 0.2316], ["N", 0.8333, 1.0, 0.2316], ["N", 0.6667, 0.1667, 0.2316], ["N", 0.8333, 0.5, 0.2316], ["N", 0.0, 0.8333, 0.2316], ["N", 1.0, 0.3333, 0.2316], ["H", 0.3333, 1.0, 0.253], ["H", 0.1667, 0.1667, 0.253], ["H", 0.3333, 0.5, 0.253], ["H", 0.5, 0.8333, 0.253], ["H", 0.6667, 0.6667, 0.253], ["H", 0.6667, 0.1667, 0.253], ["H", 0.8333, 0.5, 0.253], ["H", 0.0, 0.8333, 0.253], ["H", 1.0, 0.3333, 0.253], ["O", 0.4968, 0.6926, 0.9074], ["O", 0.9759, 0.4576, 0.6224], ["O", 0.0252, 0.7775, 0.8771], ["O", 0.9984, 0.8159, 0.783], ["O", 0.4595, 0.7287, 0.7252], ["Si", 0.5024, 0.6614, 0.874], ["O", 0.5756, 0.5663, 0.8712], ["O", 0.375, 0.213, 0.6233], ["O", 0.3781, 0.1525, 0.7766], ["Si", 0.5151, 0.2198, 0.637], ["O", 0.4534, 0.2057, 0.6692], ["O", 0.7322, 0.8206, 0.9635], ["O", 0.962, 0.125, 0.6205], ["Si", 0.2817, 0.1121, 0.6646], ["O", 0.2663, 0.6116, 0.7614], ["O", 0.1223, 0.8468, 0.7345], ["Si", 0.8215, 0.2547, 0.9309], ["O", 0.4564, 0.0066, 0.9656], ["O", 0.739, 0.6112, 0.6867], ["O", 0.3631, 0.4619, 0.7386], ["O", 0.868, 0.4203, 0.9265], ["O", 0.1328, 0.1441, 0.8654], ["O", 0.2197, 0.6736, 0.8099], ["Si", 0.1348, 0.1721, 0.951], ["O", 0.8689, 0.2284, 0.9613], ["Si", 0.5915, 0.9295, 0.8436], ["O", 0.3404, 0.2415, 0.8259], ["Si", 0.4979, 0.0363, 0.9334], ["O", 0.1779, 0.9794, 0.9101], ["O", 0.8482, 0.7139, 0.6333], ["O", 0.1737, 0.2312, 0.7838], ["O", 0.8873, 0.1534, 0.7776], ["O", 0.07, 0.5615, 0.8662], ["Si", 0.0356, 0.8299, 0.8162], ["O", 0.0397, 0.5595, 0.9674], ["O", 0.0034, 0.1876, 0.8255], ["O", 0.1689, 0.5641, 0.6619], ["O", 0.0855, 0.1673, 0.9189], ["O", 0.5366, 0.5042, 0.9616], ["Si", 0.6405, 0.4606, 0.9476], ["O", 0.66, 0.3547, 0.6277], ["O", 0.3965, 0.6601, 0.6255], ["O", 0.3763, 0.6884, 0.9585], ["O", 0.1562, 0.3811, 0.885], ["O", 0.1605, 0.7363, 0.6307], ["Si", 0.4424, 0.2038, 0.8442], ["O", 0.5159, 0.1528, 0.8213], ["Si", 0.0389, 0.8301, 0.9089], ["Si", 0.1436, 0.5716, 0.7834], ["Si", 0.3195, 0.5793, 0.7329], ["O", 0.6636, 0.9352, 0.7583], ["O", 0.4399, 0.129, 0.9194], ["Si", 0.9974, 0.0675, 0.8457], ["O", 0.4547, 0.4089, 0.7845], ["O", 0.647, 0.904, 0.6243], ["Si", 0.1295, 0.8813, 0.7014], ["O", 0.4345, 0.8841, 0.9186], ["Si", 0.3109, 0.8402, 0.8152], ["O", 0.1952, 0.3622, 0.6238], ["Si", 0.1966, 0.543, 0.8802], ["Si", 0.5009, 0.5063, 0.7574], ["Si", 0.3863, 0.7216, 0.9255], ["Si", 0.0895, 0.2291, 0.6426], ["Si", 0.841, 0.9142, 0.9398], ["O", 0.8075, 0.5296, 0.872], ["O", 0.99, 0.9372, 0.8289], ["Si", 0.7359, 0.6375, 0.7202], ["O", 0.5637, 0.6666, 0.7684], ["Si", 0.5178, 0.8054, 0.6438], ["O", 0.9079, 0.8409, 0.921], ["Si", 0.7896, 0.0618, 0.8897], ["Si", 0.4397, 0.5579, 0.6477], ["Si", 0.3214, 0.1117, 0.8985], ["Si", 0.3286, 0.2541, 0.7922], ["Si", 0.0083, 0.7321, 0.7559], ["O", 0.1891, 0.5008, 0.7115], ["O", 0.235, 0.6237, 0.9101], ["O", 0.226, 0.0472, 0.6963], ["O", 0.7676, 0.968, 0.9179], ["O", 0.5244, 0.0853, 0.6259], ["O", 0.1626, 0.3165, 0.9641], ["O", 0.9408, 0.5846, 0.6656], ["O", 0.2538, 0.975, 0.6457], ["O", 0.0369, 0.6112, 0.7681], ["O", 0.3418, 0.6, 0.8623], ["O", 0.3956, 0.928, 0.7874], ["Si", 0.7178, 0.0568, 0.782], ["O", 0.5978, 0.7925, 0.8535], ["O", 0.075, 0.4087, 0.7923], ["O", 0.9838, 0.8259, 0.6836], ["O", 0.8787, 0.2209, 0.9015], ["O", 0.2498, 0.1327, 0.9619], ["O", 0.9595, 0.6717, 0.8291], ["O", 0.6344, 0.3264, 0.9624], ["O", 0.6107, 0.501, 0.7358], ["O", 0.1602, 0.144, 0.6546], ["O", 0.8709, 0.6569, 0.7369], ["O", 0.7189, 0.7752, 0.7245], ["Si", 0.6444, 0.4726, 0.8801], ["O", 0.0545, 0.2946, 0.6707], ["Si", 0.8731, 0.6859, 0.6657], ["O", 0.4226, 0.8632, 0.6565], ["Si", 0.0498, 0.5753, 0.6452], ["O", 0.8706, 0.0165, 0.8674], ["O", 0.2074, 0.8028, 0.6871], ["O", 0.6358, 0.4573, 0.914], ["O", 0.5612, 0.3309, 0.8621], ["O", 0.2018, 0.8948, 0.822], ["Si", 0.2695, 0.8457, 0.6559], ["Si", 0.1755, 0.2502, 0.8915], ["Si", 0.0373, 0.2462, 0.7938], ["O", 0.6608, 0.1357, 0.9277], ["O", 0.3514, 0.0825, 0.8667], ["O", 0.9791, 0.0294, 0.9612], ["O", 0.3258, 0.2638, 0.8994], ["O", 0.6781, 0.9936, 0.8141], ["O", 0.8114, 0.5885, 0.9578], ["O", 0.4263, 0.8779, 0.8394], ["Si", 0.1815, 0.4481, 0.6797], ["O", 0.0407, 0.7082, 0.9273], ["O", 0.3307, 0.4604, 0.6715], ["Si", 0.9426, 0.5654, 0.9438], ["O", 0.51, 0.499, 0.6275], ["Si", 0.6033, 0.7849, 0.744], ["Si", 0.9662, 0.6275, 0.8615], ["Si", 0.4817, 0.0987, 0.7888], ["O", 0.5468, 0.7055, 0.6642], ["O", 0.6347, 0.1431, 0.7755], ["O", 0.6549, 0.0359, 0.8706]]}, "structure_after_r2scan": {"lattice_angstrom": [[9.567, 5.524, 0.0], [-9.567, 5.524, 0.0], [0.0, 0.0, 47.616]], "sites_fractional": [["Ga", 0.9978, 0.496, 0.5854], ["Ga", 0.1685, 0.8281, 0.5894], ["Ga", 0.0056, 0.0122, 0.5923], ["Ga", 0.1735, 0.334, 0.5877], ["Ga", 0.3405, 0.6642, 0.5878], ["Ga", 0.3382, 0.1703, 0.5868], ["Ga", 0.503, 0.4964, 0.5897], ["Ga", 0.6663, 0.8407, 0.5896], ["Ga", 0.506, 0.01, 0.5901], ["Ga", 0.6732, 0.3416, 0.59], ["Ga", 0.8348, 0.673, 0.5953], ["Ga", 0.8373, 0.1672, 0.5837], ["N", 0.1711, 0.6646, 0.5757], ["N", 0.3314, 0.9955, 0.5759], ["N", 0.1693, 0.1661, 0.5747], ["N", 0.3391, 0.5005, 0.5746], ["N", 0.4988, 0.8389, 0.5755], ["N", 0.5077, 0.3379, 0.5738], ["N", 0.671, 0.6732, 0.5782], ["N", 0.8363, 0.9997, 0.5755], ["N", 0.6743, 0.1738, 0.5752], ["N", 0.8355, 0.5107, 0.5762], ["N", 0.0036, 0.8384, 0.5798], ["N", 0.0046, 0.3313, 0.5741], ["Ga", 0.1683, 0.6672, 0.5344], ["Ga", 0.333, 0.9991, 0.5349], ["Ga", 0.1666, 0.166, 0.5345], ["Ga", 0.3347, 0.4999, 0.5343], ["Ga", 0.4999, 0.8346, 0.5348], ["Ga", 0.5013, 0.3347, 0.5342], ["Ga", 0.6679, 0.6672, 0.5363], ["Ga", 0.8339, 0.9986, 0.5344], ["Ga", 0.6665, 0.168, 0.5343], ["Ga", 0.8316, 0.5019, 0.5353], ["Ga", 0.9996, 0.8337, 0.5365], ["Ga", 0.0015, 0.3333, 0.5334], ["N", 0.0, 0.5, 0.5213], ["N", 0.1667, 0.8333, 0.5213], ["N", 0.0, 0.0, 0.5213], ["N", 0.1667, 0.3333, 0.5213], ["N", 0.3333, 0.6667, 0.5213], ["N", 0.3333, 0.1667, 0.5213], ["N", 0.5, 0.5, 0.5213], ["N", 0.6667, 0.8333, 0.5213], ["N", 0.5, 0.0, 0.5213], ["N", 0.6667, 0.3333, 0.5213], ["N", 0.8333, 0.6667, 0.5213], ["N", 0.8333, 0.1667, 0.5213], ["Ga", 0.0, 0.5, 0.4802], ["Ga", 0.1667, 0.8333, 0.4802], ["Ga", 0.0, 0.0, 0.4802], ["Ga", 0.1667, 0.3333, 0.4802], ["Ga", 0.3333, 0.6667, 0.4802], ["Ga", 0.3333, 0.1667, 0.4802], ["Ga", 0.5, 0.5, 0.4802], ["Ga", 0.6667, 0.8333, 0.4802], ["Ga", 0.5, 0.0, 0.4802], ["Ga", 0.6667, 0.3333, 0.4802], ["Ga", 0.8333, 0.6667, 0.4802], ["Ga", 0.8333, 0.1667, 0.4802], ["N", 0.1667, 0.6667, 0.4667], ["N", 0.3333, 1.0, 0.4667], ["N", 0.1667, 0.1667, 0.4667], ["N", 0.3333, 0.5, 0.4667], ["N", 0.5, 0.8333, 0.4667], ["N", 0.5, 0.3333, 0.4667], ["N", 0.6667, 0.6667, 0.4667], ["N", 0.8333, 1.0, 0.4667], ["N", 0.6667, 0.1667, 0.4667], ["N", 0.8333, 0.5, 0.4667], ["N", 0.0, 0.8333, 0.4667], ["N", 1.0, 0.3333, 0.4667], ["Ga", 0.1667, 0.6667, 0.4256], ["Ga", 0.3333, 1.0, 0.4256], ["Ga", 0.1667, 0.1667, 0.4256], ["Ga", 0.3333, 0.5, 0.4256], ["Ga", 0.5, 0.8333, 0.4256], ["Ga", 0.5, 0.3333, 0.4256], ["Ga", 0.6667, 0.6667, 0.4256], ["Ga", 0.8333, 1.0, 0.4256], ["Ga", 0.6667, 0.1667, 0.4256], ["Ga", 0.8333, 0.5, 0.4256], ["Ga", 0.0, 0.8333, 0.4256], ["Ga", 1.0, 0.3333, 0.4256], ["N", 0.0, 0.5, 0.4122], ["N", 0.1667, 0.8333, 0.4122], ["N", 0.0, 0.0, 0.4122], ["N", 0.1667, 0.3333, 0.4122], ["N", 0.3333, 0.6667, 0.4122], ["N", 0.3333, 0.1667, 0.4122], ["N", 0.5, 0.5, 0.4122], ["N", 0.6667, 0.8333, 0.4122], ["N", 0.5, 0.0, 0.4122], ["N", 0.6667, 0.3333, 0.4122], ["N", 0.8333, 0.6667, 0.4122], ["N", 0.8333, 0.1667, 0.4122], ["Ga", 0.0, 0.5, 0.3711], ["Ga", 0.1667, 0.8333, 0.3711], ["Ga", 0.0, 0.0, 0.3711], ["Ga", 0.1667, 0.3333, 0.3711], ["Ga", 0.3333, 0.6667, 0.3711], ["Ga", 0.3333, 0.1667, 0.3711], ["Ga", 0.5, 0.5, 0.3711], ["Ga", 0.6667, 0.8333, 0.3711], ["Ga", 0.5, 0.0, 0.3711], ["Ga", 0.6667, 0.3333, 0.3711], ["Ga", 0.8333, 0.6667, 0.3711], ["Ga", 0.8333, 0.1667, 0.3711], ["N", 0.1667, 0.6667, 0.3576], ["N", 0.3333, 1.0, 0.3576], ["N", 0.1667, 0.1667, 0.3576], ["N", 0.3333, 0.5, 0.3576], ["N", 0.5, 0.8333, 0.3576], ["N", 0.5, 0.3333, 0.3576], ["N", 0.6667, 0.6667, 0.3576], ["N", 0.8333, 1.0, 0.3576], ["N", 0.6667, 0.1667, 0.3576], ["N", 0.8333, 0.5, 0.3576], ["N", 0.0, 0.8333, 0.3576], ["N", 1.0, 0.3333, 0.3576], ["H", 0.3333, 1.0, 0.3362], ["H", 0.1667, 0.1667, 0.3362], ["H", 0.3333, 0.5, 0.3362], ["H", 0.5, 0.8333, 0.3362], ["H", 0.6667, 0.6667, 0.3362], ["H", 0.6667, 0.1667, 0.3362], ["H", 0.8333, 0.5, 0.3362], ["H", 0.0, 0.8333, 0.3362], ["H", 1.0, 0.3333, 0.3362], ["Ga", 0.9999, 0.4999, 0.0031], ["Ga", 0.1666, 0.8309, 0.0053], ["Ga", 0.9914, 0.9987, 0.0013], ["Ga", 0.1639, 0.3336, 0.0015], ["Ga", 0.3376, 0.6683, 0.9964], ["Ga", 0.3201, 0.1613, 0.9982], ["Ga", 0.4955, 0.4949, 0.9992], ["Ga", 0.6688, 0.8295, 0.9993], ["Ga", 0.4963, 0.9984, 0.0012], ["Ga", 0.6554, 0.3249, 0.0007], ["Ga", 0.8219, 0.6531, 0.9983], ["Ga", 0.8341, 0.1731, 0.9983], ["N", 0.1744, 0.6691, 0.0144], ["N", 0.3275, 0.0008, 0.0145], ["N", 0.1576, 0.1618, 0.0149], ["N", 0.3332, 0.502, 0.0125], ["N", 0.5024, 0.8319, 0.0124], ["N", 0.4875, 0.3248, 0.0136], ["N", 0.6643, 0.6611, 0.0136], ["N", 0.8284, 0.0026, 0.0134], ["N", 0.6648, 0.1642, 0.0134], ["N", 0.8267, 0.494, 0.014], ["N", 0.9924, 0.8262, 0.0105], ["N", 0.9985, 0.334, 0.0146], ["Ga", 0.1692, 0.6663, 0.0552], ["Ga", 0.334, 0.0023, 0.0551], ["Ga", 0.1665, 0.1666, 0.0549], ["Ga", 0.334, 0.501, 0.0537], ["Ga", 0.5003, 0.8324, 0.0536], ["Ga", 0.4977, 0.3322, 0.0541], ["Ga", 0.6661, 0.6656, 0.0542], ["Ga", 0.8318, 0.001, 0.0542], ["Ga", 0.6674, 0.1668, 0.0542], ["Ga", 0.8317, 0.4991, 0.0546], ["Ga", 0.9975, 0.8321, 0.0545], ["Ga", 0.9996, 0.3324, 0.0549], ["N", 0.0, 0.5, 0.068], ["N", 0.1667, 0.8333, 0.068], ["N", 0.0, 0.0, 0.068], ["N", 0.1667, 0.3333, 0.068], ["N", 0.3333, 0.6667, 0.068], ["N", 0.3333, 0.1667, 0.068], ["N", 0.5, 0.5, 0.068], ["N", 0.6667, 0.8333, 0.068], ["N", 0.5, 0.0, 0.068], ["N", 0.6667, 0.3333, 0.068], ["N", 0.8333, 0.6667, 0.068], ["N", 0.8333, 0.1667, 0.068], ["Ga", 0.0, 0.5, 0.1091], ["Ga", 0.1667, 0.8333, 0.1091], ["Ga", 0.0, 0.0, 0.1091], ["Ga", 0.1667, 0.3333, 0.1091], ["Ga", 0.3333, 0.6667, 0.1091], ["Ga", 0.3333, 0.1667, 0.1091], ["Ga", 0.5, 0.5, 0.1091], ["Ga", 0.6667, 0.8333, 0.1091], ["Ga", 0.5, 0.0, 0.1091], ["Ga", 0.6667, 0.3333, 0.1091], ["Ga", 0.8333, 0.6667, 0.1091], ["Ga", 0.8333, 0.1667, 0.1091], ["N", 0.1667, 0.6667, 0.1225], ["N", 0.3333, 1.0, 0.1225], ["N", 0.1667, 0.1667, 0.1225], ["N", 0.3333, 0.5, 0.1225], ["N", 0.5, 0.8333, 0.1225], ["N", 0.5, 0.3333, 0.1225], ["N", 0.6667, 0.6667, 0.1225], ["N", 0.8333, 1.0, 0.1225], ["N", 0.6667, 0.1667, 0.1225], ["N", 0.8333, 0.5, 0.1225], ["N", 0.0, 0.8333, 0.1225], ["N", 1.0, 0.3333, 0.1225], ["Ga", 0.1667, 0.6667, 0.1636], ["Ga", 0.3333, 1.0, 0.1636], ["Ga", 0.1667, 0.1667, 0.1636], ["Ga", 0.3333, 0.5, 0.1636], ["Ga", 0.5, 0.8333, 0.1636], ["Ga", 0.5, 0.3333, 0.1636], ["Ga", 0.6667, 0.6667, 0.1636], ["Ga", 0.8333, 1.0, 0.1636], ["Ga", 0.6667, 0.1667, 0.1636], ["Ga", 0.8333, 0.5, 0.1636], ["Ga", 0.0, 0.8333, 0.1636], ["Ga", 1.0, 0.3333, 0.1636], ["N", 0.0, 0.5, 0.1771], ["N", 0.1667, 0.8333, 0.1771], ["N", 0.0, 0.0, 0.1771], ["N", 0.1667, 0.3333, 0.1771], ["N", 0.3333, 0.6667, 0.1771], ["N", 0.3333, 0.1667, 0.1771], ["N", 0.5, 0.5, 0.1771], ["N", 0.6667, 0.8333, 0.1771], ["N", 0.5, 0.0, 0.1771], ["N", 0.6667, 0.3333, 0.1771], ["N", 0.8333, 0.6667, 0.1771], ["N", 0.8333, 0.1667, 0.1771], ["Ga", 0.0, 0.5, 0.2182], ["Ga", 0.1667, 0.8333, 0.2182], ["Ga", 0.0, 0.0, 0.2182], ["Ga", 0.1667, 0.3333, 0.2182], ["Ga", 0.3333, 0.6667, 0.2182], ["Ga", 0.3333, 0.1667, 0.2182], ["Ga", 0.5, 0.5, 0.2182], ["Ga", 0.6667, 0.8333, 0.2182], ["Ga", 0.5, 0.0, 0.2182], ["Ga", 0.6667, 0.3333, 0.2182], ["Ga", 0.8333, 0.6667, 0.2182], ["Ga", 0.8333, 0.1667, 0.2182], ["N", 0.1667, 0.6667, 0.2316], ["N", 0.3333, 1.0, 0.2316], ["N", 0.1667, 0.1667, 0.2316], ["N", 0.3333, 0.5, 0.2316], ["N", 0.5, 0.8333, 0.2316], ["N", 0.5, 0.3333, 0.2316], ["N", 0.6667, 0.6667, 0.2316], ["N", 0.8333, 1.0, 0.2316], ["N", 0.6667, 0.1667, 0.2316], ["N", 0.8333, 0.5, 0.2316], ["N", 0.0, 0.8333, 0.2316], ["N", 1.0, 0.3333, 0.2316], ["H", 0.3333, 1.0, 0.253], ["H", 0.1667, 0.1667, 0.253], ["H", 0.3333, 0.5, 0.253], ["H", 0.5, 0.8333, 0.253], ["H", 0.6667, 0.6667, 0.253], ["H", 0.6667, 0.1667, 0.253], ["H", 0.8333, 0.5, 0.253], ["H", 0.0, 0.8333, 0.253], ["H", 1.0, 0.3333, 0.253], ["O", 0.4887, 0.6828, 0.9078], ["O", 0.97, 0.4578, 0.6221], ["O", 0.0138, 0.7686, 0.8765], ["O", 0.98, 0.7949, 0.7838], ["O", 0.444, 0.7099, 0.726], ["Si", 0.492, 0.648, 0.8745], ["O", 0.5639, 0.5519, 0.8719], ["O", 0.3745, 0.2038, 0.6231], ["O", 0.3593, 0.1254, 0.7773], ["Si", 0.509, 0.2047, 0.6373], ["O", 0.4634, 0.1929, 0.6707], ["O", 0.7287, 0.814, 0.9641], ["O", 0.9954, 0.0799, 0.6273], ["Si", 0.2933, 0.0993, 0.6732], ["O", 0.2392, 0.6046, 0.7602], ["O", 0.1026, 0.8025, 0.7365], ["Si", 0.8108, 0.2427, 0.931], ["O", 0.4443, 0.9905, 0.9658], ["O", 0.7364, 0.6035, 0.6868], ["O", 0.3328, 0.443, 0.7413], ["O", 0.8588, 0.4087, 0.927], ["O", 0.1194, 0.1273, 0.8657], ["O", 0.2032, 0.6514, 0.8108], ["Si", 0.1287, 0.1666, 0.951], ["O", 0.8606, 0.2162, 0.961], ["Si", 0.5762, 0.9131, 0.8443], ["O", 0.3304, 0.2261, 0.826], ["Si", 0.4861, 0.0239, 0.9336], ["O", 0.1676, 0.9688, 0.9105], ["O", 0.852, 0.7061, 0.634], ["O", 0.1579, 0.2061, 0.7845], ["O", 0.8725, 0.1333, 0.7783], ["O", 0.0602, 0.5518, 0.8674], ["Si", 0.0194, 0.8109, 0.8169], ["O", 0.0324, 0.5578, 0.9674], ["O", 0.9886, 0.1694, 0.826], ["O", 0.165, 0.5497, 0.6603], ["O", 0.0776, 0.1595, 0.9191], ["O", 0.5283, 0.4952, 0.9618], ["Si", 0.6308, 0.4499, 0.9478], ["O", 0.6557, 0.3389, 0.628], ["O", 0.3989, 0.6583, 0.626], ["O", 0.3729, 0.6815, 0.9589], ["O", 0.142, 0.3664, 0.8842], ["O", 0.1614, 0.7338, 0.6319], ["Si", 0.4329, 0.1894, 0.8443], ["O", 0.5028, 0.1331, 0.8217], ["Si", 0.0283, 0.8204, 0.9084], ["Si", 0.1231, 0.5502, 0.7843], ["Si", 0.2988, 0.5654, 0.7336], ["O", 0.6481, 0.9133, 0.7596], ["O", 0.4279, 0.1176, 0.9201], ["Si", 0.9832, 0.0499, 0.8462], ["O", 0.4414, 0.3828, 0.783], ["O", 0.648, 0.902, 0.6248], ["Si", 0.1261, 0.8545, 0.7044], ["O", 0.4218, 0.872, 0.9185], ["Si", 0.2944, 0.8184, 0.8161], ["O", 0.1972, 0.3407, 0.625], ["Si", 0.1857, 0.53, 0.881], ["Si", 0.4786, 0.4841, 0.7567], ["Si", 0.3776, 0.7106, 0.9258], ["Si", 0.1092, 0.2097, 0.6463], ["Si", 0.8346, 0.9071, 0.94], ["O", 0.7979, 0.5185, 0.8741], ["O", 0.9749, 0.9195, 0.8294], ["Si", 0.7176, 0.6199, 0.7201], ["O", 0.5478, 0.6438, 0.7685], ["Si", 0.5203, 0.8033, 0.6446], ["O", 0.8989, 0.8325, 0.921], ["Si", 0.7766, 0.0483, 0.8898], ["Si", 0.4426, 0.5563, 0.6484], ["Si", 0.3113, 0.1002, 0.8987], ["Si", 0.314, 0.2313, 0.7922], ["Si", 0.9811, 0.6994, 0.7581], ["O", 0.1757, 0.4895, 0.7106], ["O", 0.2252, 0.6073, 0.9113], ["O", 0.2359, 0.0221, 0.7035], ["O", 0.7574, 0.9584, 0.9186], ["O", 0.5147, 0.0683, 0.6258], ["O", 0.1553, 0.3109, 0.964], ["O", 0.9405, 0.5763, 0.6669], ["O", 0.2525, 0.9691, 0.6512], ["O", 0.0016, 0.5764, 0.7718], ["O", 0.3312, 0.5865, 0.8633], ["O", 0.381, 0.9052, 0.7885], ["Si", 0.703, 0.0375, 0.7827], ["O", 0.5865, 0.7779, 0.8539], ["O", 0.0671, 0.3883, 0.7922], ["O", 0.9868, 0.8154, 0.6855], ["O", 0.865, 0.2083, 0.9013], ["O", 0.245, 0.1296, 0.9622], ["O", 0.9423, 0.6527, 0.8299], ["O", 0.626, 0.3173, 0.963], ["O", 0.5802, 0.4819, 0.7324], ["O", 0.2033, 0.1704, 0.6658], ["O", 0.8415, 0.6296, 0.7396], ["O", 0.7043, 0.7592, 0.7248], ["Si", 0.6327, 0.4579, 0.8804], ["O", 0.056, 0.2806, 0.6706], ["Si", 0.8737, 0.6786, 0.6667], ["O", 0.4229, 0.8561, 0.6584], ["Si", 0.048, 0.5703, 0.6455], ["O", 0.8571, 0.0007, 0.8681], ["O", 0.2041, 0.78, 0.6887], ["O", 0.6202, 0.4385, 0.9143], ["O", 0.5541, 0.3192, 0.8614], ["O", 0.1855, 0.8736, 0.8226], ["Si", 0.2685, 0.8359, 0.658], ["Si", 0.1648, 0.2377, 0.8911], ["Si", 0.0236, 0.2247, 0.7941], ["O", 0.6493, 0.1247, 0.9284], ["O", 0.3431, 0.0701, 0.8672], ["O", 0.9742, 0.0226, 0.9612], ["O", 0.3156, 0.2524, 0.8988], ["O", 0.6632, 0.9771, 0.815], ["O", 0.8018, 0.5786, 0.9574], ["O", 0.4101, 0.8588, 0.8405], ["Si", 0.1773, 0.4367, 0.6793], ["O", 0.0283, 0.6957, 0.9261], ["O", 0.3334, 0.4623, 0.6723], ["Si", 0.9328, 0.5558, 0.9435], ["O", 0.5108, 0.496, 0.6279], ["Si", 0.5878, 0.7649, 0.7447], ["Si", 0.9544, 0.6149, 0.8623], ["Si", 0.4662, 0.0757, 0.7894], ["O", 0.5522, 0.7038, 0.6645], ["O", 0.6186, 0.1218, 0.7757], ["O", 0.6404, 0.0205, 0.8711]]}, "definitions": "The barrier for holes is the channel's valence edge less the insulator's, and that for electrons is the insulator's conduction edge less the channel's. By our own rule, the glass's valence edge passes over one filled level for every 20 anions, which in oxides usually puts it 0.2 to 0.7 eV under the highest, and with nitrogen can put it further. Its conduction edge passes over up to as many empty levels that are spread over fewer than ten atoms.", "notes_on_the_results": {"known_limit": "Against 12 measured cases on GaN and SiC, ten of this method's conduction edges were within about 0.8 eV, as often high as low. MgO's was about 3 eV too low, and that of an oxide of Al and Ti 1.5 eV too high. So a change in the barrier for electrons between insulators was no better than predicting none. "}, "run_times": ["r²SCAN and HSE06 on the channel's crystal (4 atoms): 11 s on 16 vCPUs (Intel Xeon).", "melt, quench and vibrations of the glass with PET-MAD, 6 runs (117 atoms): 2,438 to 2,602 s each on 4 vCPUs (AMD EPYC).", "r²SCAN relaxation of the glass in the DFT code, 6 runs (117 atoms): 114 to 294 s each on 16 vCPUs (AMD EPYC, Intel Xeon).", "levels of the glass in the DFT code, once with HSE06 and twice with dielectric-dependent PBE0, 6 runs (117 atoms): 205 to 374 s each on 16 vCPUs (AMD EPYC, Intel Xeon).", "melt and quench of the insulator on the channel with PET-MAD, 10 runs (297 atoms): 925 to 2,233 s each on 16 vCPUs (AMD EPYC, Intel Xeon).", "r²SCAN relaxation of the stack in the DFT code, 10 runs (387 atoms): 253 to 471 s each on 16 vCPUs (AMD EPYC)."]}